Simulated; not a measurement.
{"formula": "Bi3Te4", "space_group": "R-3m", "property": "plasma frequency and Fermi velocity", "method": {"name": "r²SCAN+rVV10", "program": "The DFT code and BoltzTraP2 26.3.1", "known_error": "In our tests on 28 metals, its plasma frequencies missed the measured ones by 13% in the median and were mostly too high, most of all in the magnets Fe and FeSn, at 1.7 and 2.6 times the measured."}, "notes": ["BoltzTraP2 interpolated the bands from 595 irreducible k-points. The sums over the Fermi surface are at 300 K, without spin–orbit coupling. The plasma frequency is Drude's, unscreened. All electrons are taken to have one mean free path λ, which isn't calculated. Correlations that make electrons heavier are left out."], "values": {"plasma_frequency_eV": 3.61, "rms_fermi_velocity_1e5_m_per_s": 6.06, "resistivity_times_mean_free_path_1e-16_ohm_m2": 24.9, "lowest_plasma_frequency_eV": 2.55, "highest_plasma_frequency_eV": 4.04, "resistivity_times_mean_free_path_along_best_axis_1e-16_ohm_m2": 21.0, "resistivity_times_mean_free_path_along_worst_axis_1e-16_ohm_m2": 39.9}, "structure": {"cell": {"a": 4.591, "c": 39.666}, "sites": [["Bi", "3a", 0, 0, 0], ["Bi", "6c", 0, 0, 0.4276], ["Te", "6c", 0, 0, 0.1332], ["Te", "6c", 0, 0, 0.2895]], "relaxed_in": "r²SCAN+rVV10", "starting_structure": "a calculated one from the Alexandria database"}, "ground_state": {"method": "r²SCAN+rVV10", "program": "dft", "energy_above_hull_meV_per_atom": 68, "magnetic_order": "none"}, "notes_on_the_results": {"notes": ["The plasma frequency is 4.04 eV in the ab plane and 2.55 along c, with a root mean square of 3.61. On their own k-mesh, these sums have 0.47 states per eV and atom at the Fermi level.", "The resistivity times λ is 21.0 × 10⁻¹⁶ Ω m² in the ab plane and 39.9 along c, with a harmonic mean of 24.9."]}, "run_times": {"this_property": ["r²SCAN+rVV10 single point with band energies (7 atoms, 196 k-points, bands at 48 k-points): 17 s on 4 vCPUs (AMD EPYC).", "r²SCAN+rVV10 single point with band energies, 6 runs (7 atoms, 196 k-points): from 9 s (bands at 88 k-points) to 22 s (bands at 320 k-points) on 16 vCPUs (AMD EPYC), summing to 96 s.", "BoltzTraP2, band interpolation and Boltzmann transport, 4 runs (7 atoms, 6 bands): from 3 s (48 irreducible k-points) to 6 s (595 irreducible k-points) on 4 vCPUs (Intel Xeon), summing to 19 s.", "Together these used 28 vCPU-minutes."]}}